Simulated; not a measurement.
{"formula": "LiBi2Cl7", "space_group": "P-1", "property": "refractive index and optical absorption", "method": {"name": "r²SCAN+rVV10 by independent particles, moved to HSE06's gap, without excitons, local fields, phonons or spin–orbit coupling", "program": "dft", "known_error": "In our tests on 54 crystals with direct gaps over 1.2 eV, it missed the refractive index measured below the gap by 3% on average, while Abbe numbers were about a quarter too high, and absorption near the edge was often only half the measured."}, "notes": ["If p, d or f levels of Bi form a band edge, spin–orbit coupling mixes them, which can brighten a weak or forbidden transition, though not one that parity forbids.", "The onsets share the error of HSE06's gap. In our tests on 56 compounds of Tl, Pb or Bi, HSE06 without spin–orbit coupling missed the measured gap by 0.5 eV on average, and was usually too wide.", "Coordinates of k are in the reciprocal axes of the conventional cell.", "The remaining notes are on the crystal's structure and ground state.", "Without spin–orbit coupling, the gap in r²SCAN+rVV10 of a compound of Pb, Bi or Po can be far wider than the real one, as it is in PbTe and Bi₂Te₃.", "With spin–orbit coupling a gap in r²SCAN+rVV10 is usually too narrow, so it needn't be nearer the real one than the gap without."], "caution": "Some of these results are doubtful; see the notes after them.", "structure": {"cell": {"a": 7.081, "b": 8.301, "c": 10.635, "alpha": 74.56, "beta": 71.06, "gamma": 74.08}, "sites": [["Li", "2i", 0.1777, 0.39, 0.3838], ["Bi", "2i", 0.0851, 0.2523, 0.9614], ["Bi", "2i", 0.1925, 0.8736, 0.3281], ["Cl", "2i", 0.1227, 0.9676, 0.8385], ["Cl", "2i", 0.1824, 0.5929, 0.5212], ["Cl", "2i", 0.1957, 0.5623, 0.8681], ["Cl", "2i", 0.2177, 0.6231, 0.1845], ["Cl", "2i", 0.2288, 0.0719, 0.4817], ["Cl", "2i", 0.338, 0.1542, 0.1174], ["Cl", "2i", 0.4235, 0.2389, 0.7075]], "relaxed_in": "r²SCAN+rVV10", "starting_structure": "a calculated one from the Open Quantum Materials Database"}, "values": {"refractive_index_at_long_wavelengths": 2.03, "electronic_permittivity": 4.11, "refractive_index_at_589_nm": 2.1, "refractive_index_at_589_nm_by_polarisation": {"at 26° from a": 2.07, "at 37° from c": 2.1, "at 12° from b": 2.13}, "birefringence_at_long_wavelengths": 0.051, "birefringence_at_589_nm": 0.057, "abbe_number": 19, "onset_of_direct_absorption_at_1_per_μm_eV": 4.47, "onset_above_band_gap_eV": 0.34, "onset_of_direct_absorption_at_10_per_μm_eV": 4.6, "direct_absorption_at_589_nm_per_μm": 0, "efficiency_of_an_ideal_solar_cell_0.5_μm_thick_by_direct_absorption_percent": 0.0}, "ground_state": {"method": "r²SCAN+rVV10", "program": "dft", "energy_above_hull_meV_per_atom": 46, "magnetic_order": "none"}, "notes_on_the_results": {"notes": ["Every transition is moved up by 0.59 eV, which makes the least direct gap 4.46 eV, as in HSE06. The band gap in HSE06 is 4.13 eV, and without phonons nothing is absorbed between the two.", "The transition across r²SCAN+rVV10's least direct gap, at a point near k = (−0.34, 0.32, 0.16), is weak: its Kane energy 2|p|²/m is 0.13 eV, as a mean over polarisations. The first transition at that point whose mean Kane energy is 1 eV or more lies 0.21 eV higher.", "The polarisations' onsets lie close together: their spread, from where one reaches 1 per μm to where all do, is 0.05 eV.", "Up to 11 eV, the mean ε₂, smoothed by 0.1 eV, has a peak of 8.8 at 6.2 eV.", "Spin–orbit coupling, which is left out, narrows the least direct gap by 0.95 eV, and may move the onsets by as much."]}, "run_times": {"this_property": ["HSE06 single point with band energies (20 atoms, 12 k-points, bands at 8 k-points): 17 s on 16 vCPUs (AMD EPYC 9R45).", "r²SCAN+rVV10 single point with independent-particle optics (20 atoms, 36 k-points, 181 bands, k·p interpolation between the k-points): 50 s on 16 vCPUs (Intel Xeon).", "r²SCAN+rVV10 single point with independent-particle optics (20 atoms, 36 k-points, 1 k-point for the optics, 49 empty bands): 35 s on 16 vCPUs (Intel Xeon).", "Together these used 27 vCPU-minutes."]}}